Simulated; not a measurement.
{"formula": "Ba3Cu2O6", "space_group": "I4/mmm", "property": "magnetic moments under pressure", "method": {"name": "r²SCAN, from cells of slightly less and more volume with the shape and atoms relaxed, at 0 K", "program": "dft", "known_error": "In our tests of r²SCAN on three strongly magnetic metals, the net moment's fall with pressure was within 12% of the measured one in two of them, but three times too small in YFe₂, and in 29 crystals whose d ln m/d ln V was 1 or more, another meta-GGA found no magnetic order in half, and typically differed by a factor of two in the rest."}, "notes": ["The remaining notes are on the crystal's structure and ground state.", "Without a U, r²SCAN can turn an insulating oxide or halide with moments into a metal.", "r²SCAN can give a metal moments that are too large, or that the real one lacks, and can choose the wrong order."], "structure": {"cell": {"a": 3.965, "c": 21.321}, "sites": [["Ba", "2a", 0, 0, 0], ["Ba", "4e", 0, 0, 0.1801], ["Cu", "4e", 0, 0, 0.3982], ["O", "4e", 0, 0, 0.3072], ["O", "8g", 0, 0.5, 0.0887]], "relaxed_in": "r²SCAN", "starting_structure": "a calculated one from the Alexandria database"}, "values": {"log_moment_slope_with_log_volume": 0.56, "hydrostatic_bulk_modulus_GPa": 99.6}, "ground_state": {"method": "r²SCAN", "program": "dft", "energy_above_hull_meV_per_atom": 89, "magnetic_order": "antiferromagnetic"}, "notes_on_the_results": {"notes": ["With 2% less and more volume (steps of 0.02 in ln V), and the shape and atoms relaxed, in the same magnetic order, the pressure changes by +2.10 and −1.89 GPa, which is a bulk modulus of 99.6 GPa. Each 1% of volume changes a by 0.30% and c by 0.40%.", "The integral of the spin density's size, which is 0.26 μB per atom, changes by −1.19% when squeezed and by +1.05% when stretched, so d ln m/d ln V is 0.56."]}, "run_times": {"this_property": ["r²SCAN relaxation in a fixed cell, 6 runs (22 atoms, 280 k-points, spin-polarised): from 31 s (2 steps) to 50 s (4 steps) on 16 vCPUs (AMD EPYC), summing to 4.2 min."]}}